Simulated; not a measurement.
{"formula": "La2AgP2O", "space_group": "C2/m", "property": "point defect", "of": {"defect": "O vacancy"}, "method": {"name": "HSE06 supercell at one k-point, with the atoms held where r²SCAN left them after a search in PBEsol, and corrected for its size", "program": "VASP 6.6.1, with our DFT code for the band gap and the permittivities, our DFT code for the step to the valence-band top, and pydefect 0.10.1 for the correction", "known_error": "Seven anion vacancies' levels were 0.5 eV from measured ones on average. Any check of this hybrid's levels against measurement, here or in the notes, used r²SCAN's step from the supercell's highest filled level to the valence-band top. None was repeated with the hybrid's own step, which is used here. That step is calculated in our DFT code, and is taken to be the same in VASP."}, "notes": ["The remaining notes are on the crystal's structure and ground state.", "r²SCAN puts Cu's and Ag's filled d levels too high, so such a compound's gap is typically 0.6 to 1.1 eV too narrow, and can close."], "caution": "Some of these results are doubtful; see the notes after them.", "values": {"host_band_gap_eV": 0.58, "stable_charges": [1, 0], "further_charges_may_be_stable": true, "transition_levels": [{"charges": "+1/0", "above_valence_band_eV": null, "below_conduction_band_eV": null}]}, "structure": {"cell": {"a": 15.312, "b": 4.34, "c": 10.157, "beta": 131.01}, "sites": [["La", "4i", 0.1339, 0, 0.3119], ["La", "4i", 0.1726, 0, 0.7307], ["Ag", "4i", 0.4109, 0, 0.1223], ["P", "4i", 0.1517, 0, 0.0312], ["P", "4i", 0.454, 0, 0.55], ["O", "4i", 0.278, 0, 0.6286]], "relaxed_in": "r²SCAN", "starting_structure": "a calculated one, made by putting other elements into a structure from the Materials Project or the Crystallography Open Database and relaxing it with the learned potential PET-OMat"}, "ground_state": {"method": "r²SCAN", "program": "our DFT code", "energy_above_hull_meV_per_atom": 6, "magnetic_order": "none"}, "notes_on_the_results": {"notes": ["Charges from +2 to −2 were calculated, in a supercell of 48 atoms whose images lie 10.0 Å apart. There, at one mean-value k-point, away from Γ, VASP relaxed ten defect structures with PBEsol, and then, with r²SCAN, the best at each charge that the defect held. A relaxation stops, often at its first step in the second functional, once it is predicted to gain under 4 meV more in the first or 8 meV in the second, and that gain is counted. One that runs out of steps may have up to 50 meV left. The size correction (after Kumagai and Oba) uses a static permittivity of 23 to 30 by axis, from our DFT code's perturbation theory with r²SCAN. That functional gives this crystal a direct gap of only 0.41 eV, so the permittivity is a rough one, from a coarse k-mesh that avoids the points of high symmetry.", "VASP then ran HSE06 on three of the defect's structures and on the perfect cell, with the atoms held. Those are the states that were stable in r²SCAN or might become so, and the hybrid hasn't tested any other charge. The valence-band top is the perfect cell's highest level, moved by HSE06's own step from its k-point to the true top, and the gap of 0.6 eV is HSE06's by our DFT code. The step from the perfect cell's highest filled level to the valence-band top is 0.57 eV, by two HSE06 runs in our DFT code on r²SCAN's structures: the perfect supercell at its one k-point, and the crystal's own cell on a k-mesh. Having only one k-point shifts that level, usually downwards through the exact exchange, and counting the step from it cancels that error.", "As the Fermi level rises through the gap, the defect's charge goes from +1 to 0. (+1/0) isn't settled: at a charge of 0, a further electron may well be held like the one before it, but this method can't show by how much. It isn't known whether the defect can turn negative.", "Counting from the valence-band top, the study from r²SCAN's energies, in the same gap, has (+1/0) not settled.", "At a charge of +1, with one unpaired electron and 76% of the atoms' spin on four La, its 4 nearest La (at first 2.42 Å away) move about 0.15 Å outwards.", "Much of the conduction-band bottom lies on La, whose 4f levels r²SCAN misplaces, so the defect's levels are less sure than usual.", "These further numbers aren't settled. By HSE06's own states, at +2, +1 and 0, (+1/0) lies 0.13 eV inside the conduction band. The energy of so spread an electron depends on the cell. At its one k-point, the perfect crystal's lowest empty level lies 0.44 eV above the conduction-band bottom, and the electron gains up to 0.13 eV by exchange with itself."]}, "run_times": {"this_property": ["Our DFT code, r²SCAN single point (12 atoms, 40 k-points): 7 s on 4 vCPUs (Intel Xeon).", "Our DFT code, HSE06 single point with band energies (12 atoms, 72 k-points, bands at 3 k-points): 4.6 min on 16 vCPUs (Intel Xeon).", "Our DFT code, HSE06 single point (12 atoms, 72 k-points): 2.4 min on 16 vCPUs (Intel Xeon).", "Our DFT code, r²SCAN single point with band energies (12 atoms, 81 k-points, bands at 4 k-points): 13 s on 4 vCPUs (Intel Xeon).", "Our DFT code, r²SCAN DFPT permittivity and Born charges with their ground state (12 atoms, 45 k-points): 2.1 min on 16 vCPUs (Intel Xeon).", "Our DFT code, r²SCAN DFPT Γ-point phonons with their ground state (12 atoms, 45 k-points): 9.3 min on 16 vCPUs (Intel Xeon).", "pydefect, finite-size charge corrections, 12 runs: 2 to 3 s each on 4 vCPUs (AMD EPYC), summing to 28 s.", "Our DFT code, HSE06 single point of the perfect supercell for the step to the valence-band top (48 atoms, 1 k-point): 49 s on 16 vCPUs (Intel Xeon).", "Our DFT code, HSE06 single point with band edges for the step to the valence-band top (12 atoms, 112 k-points): 1.8 min on 16 vCPUs (Intel Xeon).", "Its runs, timed or not, include those on the perfect crystal, and the semilocal search for the defect's structures."]}}